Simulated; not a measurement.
{"title": "Diffusion of Rh through NbB₂, by Nb vacancies", "series": ["Guests in NbB₂, on the Nb site", "Rh in conducting borides, oxides and phosphides, on a metal's site"], "method": "Plane-wave PAW DFT in our DFT code, in a neutral periodic cell of the ideal crystal, of fixed size, at 0 K, with no zero-point energy or spin–orbit coupling. The learned potentials PET-MAD-S 1.6 and PET-OMat-S 1.0 proposed starting structures, and give none of the values. r²SCAN relaxed them with quicker settings: a 2×2×2 k-mesh, a smearing of 0.2 eV, coarser grids, larger cores for a host's late metals, and plane waves that fade out around 390 eV. r²SCAN's energies are single points at those structures, on a 6×6×5 mesh (interpolated from a coarser one) with that cutoff at 450 eV and a search for lower electronic and magnetic states, and are extrapolated from a smearing of 0.1 eV to none. PBEsol, RPBE and optB86b-vdW gave single points on the coarse mesh, with spin only where r²SCAN has moments and with those structures stretched to each one's own lattice, and take r²SCAN's correction for the mesh.", "search": "As the barrier was high, each potential led a search of its own. In the one that is kept, the potential found 27 forms and tried 201 paths between them. Over both, r²SCAN made 41 relaxations, screened the saddles that could matter by single points, and made 22 climbing-image elastic bands, from bent starts. No saddle's vibrations were calculated. The search allows one vacancy, within 5.6 Å of the guest, and at most one host atom on a wrong site, so it leaves out clusters of vacancies. This is diffusion through the perfect lattice, while in a real film grain boundaries are often much faster.", "definitions": "The migration barrier is the highest saddle of the lowest path found on which the guest can travel without end, over the defect's lowest form. The pair has to travel as a whole, so the vacancy must also get round the guest, or leave it and come back. A binding energy is positive where the two attract. The activation energies are the highest saddle over the lone guest on its site, with and without the cost of making the vacancy, and hold at low temperature while few guests are paired. But where a vacancy costs less than the binding energy, most guests on these sites are paired in equilibrium, so the one with equilibrium vacancies counts from the pair, and equals the migration barrier. Clusters aren't allowed for. A guest that prefers another sort of site has to pay that difference too. A removed host atom joins its own pure element (body-centred cubic Nb; α-rhombohedral B), so energies for different sites aren't for one equilibrium. A relaxation volume is by how much the defect would swell the crystal at a fixed shape (which the bulk modulus also assumes), and directions are on the conventional cell's three axes.", "known_errors": "Against measurements, the main method's activation energies with equilibrium vacancies, taken at a pure element's chemical potential or midway between the two and not at these records' narrower limits, were 51% off on average (2.25 eV, and at worst 101% too high, for Mo in MoSi₂) for 10 cases in TiC, ZrC, NbC, NiAl, MoSi₂, TiSi₂, CoSi₂ and TiN, and 9 were too high. That misses our mark for the values. The other functionals erred alike. The cell's size and the search's limits explain a part. The rest, which wasn't tested, is probably that real samples are off stoichiometry, and diffuse by clusters of defects or along boundaries. So diffusion in a real film may be many decades faster. The barrier wasn't checked apart from the other terms. In tests, a final mesh 1.6 times as dense moved 9 barriers by 0.01 eV on average (0.4% of their size, and 0.03 eV at most), and 21 vacancies' formation energies by 0.03 eV on average (1.4% of their size, and 0.13 eV at most). Cells of twice the size moved 14 barriers by 0.09 eV on average (3.0% of their size, and 0.39 eV at most), and 12 vacancies' formation energies by 0.07 eV on average (2.3% of their size, and 0.29 eV at most). VASP in our DFT code's place moved 7 barriers by 0.01 eV on average (0.3% of their size, and 0.02 eV at most), and 4 vacancies' formation energies by 0.01 eV on average (0.3% of their size, and 0.02 eV at most). The search can miss a lower path or form. Of 53 routes that a test searched again, twice as hard and with other potentials, 4 ended with a saddle or a resting form over 0.1 eV lower, and 2 with one that much higher, by up to 23% of the barrier. Binding energies are less sure in proportion. The denser mesh moved 7 of them by 0.03 eV on average (9% of their size, and 0.06 eV at most), and the larger cells moved 10 by 0.04 eV (10%, and 0.14 eV at most).", "doubts": ["Some of these results are doubtful; see the notes after them."], "host": {"name": "NbB₂", "structure": "AlB₂ type", "space_group": "P6/mmm (191)", "r²SCAN lattice constants, Å": [3.102, 3.102, 3.324], "r²SCAN bulk modulus, GPa": 297, "supercell": "192 sites, at least 12.41 Å from their images", "formation energy, eV per atom": {"r²SCAN": -0.75, "PBEsol": -0.79, "RPBE": -0.71, "optB86b-vdW": -0.74}, "r²SCAN mean Bader charges, e": {"Nb": 1.42, "B": -0.71}}, "values": {"migration barrier, eV": {"r²SCAN": 4.61, "PBEsol": 4.91, "RPBE": 4.52, "optB86b-vdW": 4.57}, "vacancy's formation energy, eV": {"against pure Nb": {"r²SCAN": 1.35, "PBEsol": 1.87, "RPBE": 1.36, "optB86b-vdW": 1.57}}, "binding energy of the lowest pair, eV": {"r²SCAN": 0.0, "PBEsol": 0.0, "RPBE": 0.0, "optB86b-vdW": -0.01}, "activation energy at a fixed concentration of vacancies, eV": {"r²SCAN": 4.61, "PBEsol": 4.91, "RPBE": 4.52, "optB86b-vdW": 4.58}, "r²SCAN binding energy of a pair 5.37 Å apart, eV": 0.0, "the path's highest hop that moves the guest": {"in which": "the guest moves 1.96 Å", "its top over the lowest pair, eV": {"r²SCAN": 1.5, "PBEsol": 1.65, "RPBE": 1.49, "optB86b-vdW": 1.49}}, "directions": "That barrier is for travel within the (0 0 1) plane or any equivalent. A vacancy that goes further than 5.6 Å from the guest wasn't tried, and might open more directions at that barrier.", "migration barrier in all three dimensions (an upper bound), eV": {"r²SCAN": 6.99, "PBEsol": 7.41, "RPBE": 6.77, "optB86b-vdW": 6.96}, "agreement": "r²SCAN, PBEsol, RPBE and optB86b-vdW put the migration barrier from 4.52 to 4.91 eV, a spread of 8% of r²SCAN's value."}, "rates": {"about": "Each is log₁₀ of a rate in s⁻¹, as ν exp(−E/kT) with that functional's energy. ν is 5 THz, the frequency in a sine-shaped well of the limiting hop's r²SCAN height, length and mass. That leaves out the entropy and the number of equivalent hops, which can add two or more decades, and an error of 0.1 eV is 0.75 decades at 400 °C.", "one pair's passages over the highest saddle": {"100 °C": {"r²SCAN": -49.6, "PBEsol": -53.6, "RPBE": -48.3, "optB86b-vdW": -49.1}, "400 °C": {"r²SCAN": -21.8, "PBEsol": -24.0, "RPBE": -21.1, "optB86b-vdW": -21.5}, "800 °C": {"r²SCAN": -9.0, "PBEsol": -10.3, "RPBE": -8.5, "optB86b-vdW": -8.8}}}, "the lowest form, in r²SCAN": {"form": "The guest is on a site of Nb, 0.54 Å from its centre. Empty site: Nb (5.4 Å from the guest).", "guest's nearest atoms' distances, Å": {"B": [2.17, 2.17, 2.17, 2.17, 2.17, 2.18, 2.82]}, "guest's Bader charge, e": -0.09, "guest's Bader volume, Å³": 13.5, "guest's moment, μB": 0.0, "relaxation volume, Å³": -3.2, "atoms around the guest (x y z from it, Å)": "B 1.58 0.92 1.18; B 1.57 -0.91 1.18; B -1.58 0.92 1.17; B -1.58 -0.91 1.18; B 0.00 1.83 1.18; B 0.00 -1.84 1.17; B 0.00 1.77 -2.20; B 1.52 -0.88 -2.20; B 1.53 0.89 -2.20; B -1.53 -0.88 -2.20; B -1.53 0.89 -2.20; B 0.00 -1.78 -2.20; Nb 0.00 0.00 2.85; Nb 3.10 0.00 -0.55; Nb 1.54 -2.69 -0.55; Nb 1.55 2.68 -0.56; Nb -3.10 0.00 -0.55; Nb -1.54 -2.69 -0.55; Nb -1.55 2.68 -0.56"}, "the highest saddle, in r²SCAN": {"on a hop in which": "an atom of Nb moves 3.08 Å", "that atom's nearest atoms' distances, Å": {"B": [2.09, 2.09, 2.33, 2.33, 2.47, 2.47, 2.47, 2.47], "Rh": [2.65]}, "guest's nearest atoms' distances, Å": {"B": [2.12, 2.12, 2.29, 2.29, 2.29, 2.3, 2.74, 2.74, 2.74, 2.74], "Nb": [2.65, 2.69, 2.69]}, "guest's Bader charge, e": -0.29, "guest's Bader volume, Å³": 13.5, "guest's moment, μB": 0.0, "relaxation volume, Å³": 3.0, "atoms around the guest (x y z from it, Å)": "B 0.00 1.20 1.75; B 0.00 1.20 -1.75; B -1.52 0.25 1.70; B -1.52 0.25 -1.70; B 1.53 0.25 1.70; B 1.53 0.25 -1.70; Nb 0.01 -2.65 0.00; Nb -1.60 2.16 0.00; Nb 1.60 2.16 0.00; B -1.48 -1.59 1.67; B -1.48 -1.59 -1.67; B 1.48 -1.59 1.67; B 1.48 -1.59 -1.67; Nb -3.01 -0.68 0.00; Nb 3.02 -0.68 0.00; B 0.00 -2.44 2.07; B 0.00 -2.44 -2.08; B 0.00 2.98 1.67; B 0.00 2.98 -1.68; Nb 0.00 -0.61 3.45"}, "path": {"about": "Energies here are r²SCAN's with the quicker settings, over form A, which is the lowest with the final ones. These hops can be repeated without end, and each round advances the guest by 1.55 Å along [1 1 0] on average.", "forms": {"A": {"energy, eV": 0.0, "form": "The guest is on a site of Nb, 0.54 Å from its centre. Empty site: Nb (5.4 Å from the guest)."}, "B": {"energy, eV": 0.06, "form": "The guest is on a site of Nb, 0.57 Å from its centre. Empty site: Nb (2.5 Å from the guest)."}}, "hops": [{"from": "B", "to": "B", "in which": "an atom of Nb moves 3.08 Å", "top, eV": 4.58}, {"from": "B", "to": "B", "in which": "the guest moves 1.96 Å", "top, eV": 1.47}]}, "notes_on_the_results": {"doubts": ["In r²SCAN this ideal crystal would gain by forming vacancies at any chemical potentials, so a real one probably differs from it, and nothing is given for an equilibrium.", "A host atom's hop limits the path, and atoms can take wrong sites well under its top. Cycles with two host atoms on wrong sites weren't tried, so the barrier is an upper bound."]}, "run_times": ["r²SCAN relaxation of the perfect supercell, in our DFT code (192 atoms): 84 s on 16 vCPUs (AMD EPYC).", "r²SCAN single points at the full cutoff, on the fine mesh with a search for lower electronic states, and on the coarse mesh, in our DFT code, 2 runs (191 to 192 atoms): 807 to 915 s each on 16 vCPUs (AMD EPYC).", "single points in PBEsol, RPBE, optB86b-vdW, in our DFT code, 2 runs (191 to 192 atoms): 172 to 191 s each on 8 vCPUs (AMD EPYC).", "relaxations of a reference crystal or molecule in each functional, in our DFT code, 8 runs (1 to 36 atoms): 4 to 37 s each on 8 vCPUs (AMD EPYC).", "a search for forms and paths with the learned potential PET-OMat-S 1.0, which only proposes structures (191 atoms): 1,933 s on 8 vCPUs (AMD EPYC).", "a stretch of the search for the lowest path, which is many r²SCAN relaxations and elastic bands, in our DFT code, 2 runs (191 atoms): 160 to 950 s each on one H100.", "a search for forms and paths with the learned potential PET-MAD-S 1.6, which only proposes structures (191 atoms): 4,691 s on 8 vCPUs (Intel Xeon).", "r²SCAN single points at the full cutoff, on the fine mesh with a search for lower electronic states, and on the coarse mesh, in our DFT code, 6 runs (191 to 192 atoms): 34 to 42 s each on one H100.", "single points in PBEsol, RPBE, optB86b-vdW, in our DFT code, 2 runs (191 to 192 atoms): 18 to 32 s each on one H100.", "a search for single sites' forms with the learned potential PET-OMat-S 1.0, which only proposes structures, 2 runs (191 to 192 atoms): 91 to 722 s each on 4 vCPUs (AMD EPYC, Intel Xeon).", "r²SCAN relaxations of one site, in our DFT code, 2 runs (191 to 192 atoms): 99 to 448 s each on 8 vCPUs (AMD EPYC, AMD EPYC 9755)."]}